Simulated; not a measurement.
{"formula": "Bi2NiRuO6", "space_group": "P2_1/c", "property": "refractive index and optical absorption", "method": {"name": "r²SCAN+U by independent particles, moved to HSE06's gap, without excitons, local fields, phonons or spin–orbit coupling", "program": "dft", "known_error": "We have no test on magnets, and in our tests on 54 other crystals with direct gaps over 1.2 eV, it missed the refractive index measured below the gap by 3% on average."}, "notes": ["Spin–orbit coupling, which is left out, may change the gap and this spectrum.", "The onsets share the error of HSE06's gap. In our tests on 44 magnetic insulators of 3d metals, HSE06 missed the measured gap, mostly an edge of absorption, by 0.7 eV on average, and was usually too wide.", "The remaining notes are on the crystal's structure and ground state.", "The magnetic orders were compared without spin–orbit coupling, which is strong on Ru, and can change which is lowest.", "r²SCAN+U can choose the wrong magnetic order, or give one to a crystal that really has none."], "caution": "Some of these results are doubtful; see the notes after them.", "values": {"refractive_index_at_long_wavelengths": 2.65, "electronic_permittivity": 7.04, "refractive_index_at_589_nm": 3.25, "refractive_index_at_589_nm_by_polarisation": {"at 26° from a": 3.1, "at 60° from c": 3.21, "along b": 3.42}, "birefringence_at_long_wavelengths": 0.078, "birefringence_at_589_nm": 0.319, "abbe_number": null, "onset_of_direct_absorption_at_1_per_μm_eV": 2.04, "onset_above_band_gap_eV": 0.07, "onset_of_direct_absorption_at_10_per_μm_eV": 2.18, "direct_absorption_at_589_nm_per_μm": 4.1, "efficiency_of_an_ideal_solar_cell_0.5_μm_thick_by_direct_absorption_percent": 20.9}, "structure": {"cell": {"a": 5.454, "b": 5.725, "c": 9.469, "beta": 123.71}, "sites": [["Bi", "4e", 0.2327, 0.0653, 0.7313], ["Ni", "2a", 0, 0, 0], ["Ru", "2d", 0.5, 0, 0.5], ["O", "4e", 0.1529, 0.0342, 0.2532], ["O", "4e", 0.1988, 0.6797, 0.0233], ["O", "4e", 0.3634, 0.22, 0.0538]], "relaxed_in": "r²SCAN+U (U = 2.4 eV on Ni)", "starting_structure": "a calculated one from the Alexandria database"}, "ground_state": {"method": "r²SCAN+U", "program": "dft", "energy_above_hull_meV_per_atom": 37, "magnetic_order": "antiferromagnetic"}, "notes_on_the_results": {"notes": ["Every transition is moved up by 1.28 eV, which makes the least direct gap 2.03 eV, as in HSE06. The band gap in HSE06 is 1.97 eV, and without phonons nothing is absorbed between the two.", "The transition across r²SCAN+U's least direct gap is weak: its Kane energy 2|p|²/m is 0.02 eV, as a mean over polarisations. That is summed over the 2 transitions within about 0.03 eV of the lowest. The first transition at that point whose mean Kane energy is 1 eV or more lies 2.51 eV higher.", "The polarisations' onsets lie close together: their spread, from where one reaches 1 per μm to where all do, is 0.03 eV.", "Up to 9 eV, the mean ε₂, smoothed by 0.1 eV, has peaks of 3.3 at 2.3 eV and 9.4 at 7.2 eV.", "Light of 589 nm lies above the direct gap, so the index there is the real part of a complex one, which we haven't tested and which can change fast with the wavelength. The mean index doesn't rise from 656 nm to 486, where it is 2.94 and 2.67, so it has no Abbe number.", "Sunlight (AM1.5G) offers 15.2 mA/cm² above the band gap of 1.97 eV, of which a film 500 nm thick on a mirror, with no reflection at its front, absorbs 13.6 by direct transitions. With only the radiative loss of a perfect absorber with that gap, a film's efficiency would be 20.9%. That is as uncertain as the absorption near the edge.", "The shift exceeds the gap that it corrects, so the strength of the absorption near the edge is uncertain. Where that absorption is strong, the index is uncertain too, even at long wavelengths. In a magnet one shift for all transitions is crude, and those within an ion's own shell, which colour many such crystals, are missing. Its magnetic order, with its orbitals, has less symmetry than the given structure, and so adds to any difference between polarisations. Domains, or warmth, would average that part out. With Bi, spin–orbit coupling could lower the edge by anything from almost nothing to about 1.2 eV, and no value from this spectrum is corrected for that. If p, d or f levels of Bi form a band edge, spin–orbit coupling mixes them, which can brighten a weak or forbidden transition, though not one that parity forbids.", "HSE06 can hold up moments and open a false gap in a compound of a 4d or 5d metal that is really a metal, as many ruthenates and molybdates are.", "The remaining notes are on the crystal's structure and ground state.", "The ground state's band edges weren't searched for again with spin–orbit coupling, so its gap with that may be too wide.", "The crystal has moments on Ru, which has no U, and in our tests on such compounds the gap in r²SCAN+U was typically a third of HSE06's."]}, "run_times": {"this_property": ["HSE06 single point with band energies (40 atoms, 18 k-points, bands at 9 k-points, spin-polarised): 2.8 min on 32 vCPUs (Intel Xeon).", "r²SCAN+U single point with independent-particle optics (40 atoms, 80 k-points, 40-point k-mesh for the optics, 350 bands, k·p interpolation between the k-points, spin-polarised): 5.5 min on 16 vCPUs (Intel Xeon).", "r²SCAN+U single point with independent-particle optics (40 atoms, 80 k-points, 1 k-point for the optics, 90 empty bands, spin-polarised): 4.0 min on 16 vCPUs (Intel Xeon).", "Together these used 4.0 vCPU-hours."]}}